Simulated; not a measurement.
{"formula": "CaSO4", "space_group": "Cmcm", "property": "point defect", "of": {"defect": "Y on Ca's site"}, "method": {"name": "HSE06 supercell at one k-point, with the atoms held where r²SCAN left them after a search in PBEsol, and corrected for its size", "program": "VASP 6.6.1, with our DFT code for the band gap and the permittivities, and pydefect 0.10.1 for the correction", "known_error": "Twenty donors' levels were 0.13 eV from measured ones on average, but the eight deeper than 0.1 eV were 0.3 off and the worst 1.2."}, "notes": ["Charges from +1 to −3 were calculated, in a supercell of 72 atoms whose images lie 9.9 Å apart. There, at one mean-value k-point, away from Γ, VASP relaxed 18 defect structures with PBEsol, and then, with r²SCAN, the best at each charge that the defect held. A relaxation stops, often at its first step in the second functional, once it is predicted to gain under 4 meV more in the first or 8 meV in the second, and that gain is counted. One that runs out of steps may have up to 50 meV left. The size correction (after Kumagai and Oba) uses a static permittivity of 5.8 to 7.3 by axis.", "This Y has its usual valence at a charge of +1, so at −1 and −3 the last electrons may be trapped on the host's atoms beside it. Only the nearest neighbours are listed, so longer bonds may be left out.", "The remaining notes are on the crystal's structure and ground state.", "The gap in r²SCAN is typically 20 to 30% too narrow, by our tests."], "caution": "Some of these results are doubtful; see the notes after them.", "structure": {"cell": {"a": 7.005, "b": 6.203, "c": 7.011}, "sites": [["Ca", "4c", 0, 0.1495, 0.25], ["S", "4c", 0, 0.6531, 0.25], ["O", "8f", 0, 0.2036, 0.5813], ["O", "8g", 0.1702, 0.512, 0.25]], "relaxed_in": "r²SCAN", "starting_structure": "a measured one from the Crystallography Open Database"}, "values": {"host_band_gap_eV": 8.09, "stable_charges": [1, -1, -3], "transition_levels": [{"charges": "+1/-1", "above_valence_band_eV": 5.48, "below_conduction_band_eV": 2.61}, {"charges": "-1/-3", "above_valence_band_eV": 6.28, "below_conduction_band_eV": 1.81}]}, "ground_state": {"method": "r²SCAN", "program": "our DFT code", "energy_above_hull_meV_per_atom": 0, "magnetic_order": "none"}, "notes_on_the_results": {"notes": ["VASP then ran HSE06 on five of the defect's structures and on the perfect cell, with the atoms held. Those are the states that were stable in r²SCAN or might become so, and the hybrid hasn't tested any other charge. The valence-band top is the perfect cell's highest level, moved by r²SCAN's step from its k-point to the true top, and the gap of 8.1 eV is HSE06's by our DFT code.", "As the Fermi level rises through the gap, the defect's charge goes from +1 to −1, then −3. (+1/−1) lies 5.48 eV above the valence-band top and 2.61 eV below the conduction-band bottom. It takes more than one electron at once (negative U), and there the charge 0 lies 1.15 eV higher. (−1/−3) lies 6.28 eV above the valence-band top and 1.81 eV below the conduction-band bottom. It takes more than one electron at once (negative U), and there the charge −2 lies 1.61 eV higher.", "Counting from the valence-band top, the study from r²SCAN's energies, in the same gap, has (+1/−1) at 5.31 eV; (−1/−3) at 6.08 eV.", "At a charge of +1, it has 8 O at 2.30 to 2.45 Å, where Ca had 8 O at 2.35 to 2.55 Å. At a charge of −1, it has 8 O at 2.05 to 2.74 Å, where Ca had 8 O at 2.35 to 2.55 Å, and lies 0.3 Å off the site, and one O atom has moved 1.0 Å off its site. At a charge of −3, it has 5 O at 2.03 to 2.59 Å, where Ca had 8 O at 2.35 to 2.55 Å (of which 3 O are now 2.57 to 2.87 Å away), and lies 0.3 Å off the site, and one O atom has moved 1.6 Å off its site.", "At a charge of −3, HSE06 leaves a force of 1.0 eV/Å, net of any in the perfect cell, on an atom, so that state might gain up to some tenths of an eV by relaxing.", "At a charge of −3 at least one starting structure didn't settle, or rearranged the whole cell, and is left out.", "HSE06 often makes so wide a gap too narrow, by a few tenths of an eV or, in the widest, by over 2 eV, so levels may lie further from one edge or both than is given, and one just inside the true gap may be missed."]}, "run_times": {"this_property": ["Our DFT code, r²SCAN single point (12 atoms, 72 k-points): 7 s on 4 vCPUs (AMD EPYC).", "Our DFT code, HSE06 single point (12 atoms, 32 k-points): 12 s on 16 vCPUs (AMD EPYC).", "Our DFT code, r²SCAN single point with band energies (12 atoms, 108 k-points, bands at 4 k-points): 8 s on 4 vCPUs (AMD EPYC).", "Our DFT code, r²SCAN DFPT Γ-point phonons, permittivity and Born charges with their ground state (12 atoms, 72 k-points, further k-points of its own for the field's response): 16 s on 16 vCPUs (AMD EPYC).", "pydefect, finite-size charge corrections, 23 runs: 2 to 3 s each on 4 vCPUs, summing to 52 s.", "Its runs, timed or not, include those on the perfect crystal, and the semilocal search for the defect's structures."]}}